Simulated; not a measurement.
{"formula": "Cr2ZrSbO8", "space_group": "Cmmm", "property": "optical response and colour of a metal", "method": {"name": "r²SCAN+U (U = 1 eV on Cr)", "program": "dft", "known_error": "In our tests on 21 metals, its reflectance near 633 nm missed the measured one by 4 percentage points in the median, but by 19 to 28 in copper, TiN and AuAl₂, and in an earlier test by 38 in VN."}, "notes": ["The spectrum is that of independent particles, without local fields or spin–orbit coupling. The free electrons' damping isn't calculated, but taken as 0.1 eV. The transitions between bands are smeared by 0.1 eV, and their lifetimes, which would smooth peaks and dips, are left out.", "A reflectance is a flat surface's at normal incidence, and the colour is that of its mirror reflection in daylight. They and ε are means over polarisations. The film is free-standing and has that mean ε, and the sunlight is AM1.5G. The sphere is far smaller than the wavelength, and a value for a range is a mean over photon energy.", "These are the figures of the magnetic order that is given, and can change much with that order. The plasma energy and colour can be far off if the moments are false.", "The lowest plasmon is taken as the first energy at which ε₁ rises through zero with an ε₂ under 2, or under 5 if that zero is sharp. The strongest peak of energy loss can lie far higher.", "The remaining notes are on the crystal's structure and ground state.", "r²SCAN+U can choose the wrong magnetic order, or give one to a crystal that really has none."], "caution": "The crystal's structure or ground state is in some doubt; see the notes after the results.", "values": {"unscreened_plasma_energy_of_free_electrons_eV": 1.3, "least_unscreened_plasma_energy_over_polarisations_eV": 1.0, "polarisation_of_plasmon_and_onset": "along b", "lowest_plasmon_eV": 0.82, "interband_onset_eV": null, "width_of_clear_window_above_plasmon_eV": 3.17, "reflectance_percent": {"450 nm": 16, "550 nm": 13, "633 nm": 11, "650 nm": 11}, "permittivity_at_633_nm": {"ε1": 4.0, "ε2": 0.41}, "interband_ε2": {"0.5 eV": 3.8, "0.75 eV": 4.5, "1 eV": 1.4, "1.25 eV": 1.1, "1.5 eV": 0.89, "2 eV": 0.36, "3 eV": 0.4, "5 eV": 4.4}, "colour_CIELAB": {"L*": 43, "a*": -1, "b*": -6, "C*": 6}, "sunlight_absorbed_by_an_opaque_piece_percent": 85, "daylight_through_a_10_nm_film_percent": 94, "width_of_hyperbolic_range_eV": 0.0, "absorption_of_a_small_sphere_in_water_um2_per_um3": {"400 to 700 nm": 1.1, "700 to 1350 nm": 4.2}, "mean_interband_ε2_from_800_to_2500_nm": 2.2}, "structure": {"cell": {"a": 6.519, "b": 6.518, "c": 6.215}, "sites": [["Cr", "4k", 0, 0, 0.25], ["Zr", "2b", 0.5, 0, 0], ["Sb", "2c", 0.5, 0, 0.5], ["O", "4g", 0.1821, 0, 0], ["O", "4h", 0.1932, 0, 0.5], ["O", "8n", 0, 0.2993, 0.2608]], "relaxed_in": "r²SCAN+U (U = 1 eV on Cr)", "starting_structure": "a calculated one from the Alexandria database"}, "ground_state": {"method": "r²SCAN+U", "program": "dft", "energy_above_hull_meV_per_atom": 90, "magnetic_order": "ferromagnetic"}, "notes_on_the_results": {"notes": ["The free electrons' plasma energy is 1.30 eV (1.0 along a, 1.5 along b and 1.3 along c). The plasmon is given for light polarised along b, where the crystal conducts best. With the transitions between bands, the lowest plasmon lies at 0.82 eV, where that polarisation's ε₁ rises through zero and ε₂, with the free electrons' part, is 1.4. By axis, the lowest plasmons are: none under 8 eV (a zero at 0.56 eV is too damped) along a, 0.82 eV along b and none under 8 eV (a zero at 0.62 eV is too damped) along c.", "Up to 8 eV, the mean ε₂ of the transitions between bands has a local peak of 6.3 at 5.6 eV. For light polarised along b, the ε₂ of the transitions between bands is already over 1 at 0.3 eV, the lowest energy that is looked at, so no onset is given. But it falls under 1 higher up. Counting only energies below 5 eV, it stays there longest from 0.82 eV, and that stretch ends at 3.99 eV. It stays under 1 from the plasmon up to 3.99 eV, which is a clear window of 3.17 eV.", "At 633 nm, depending on the polarisation, it reflects 10% along a, 11% along b and 13% along c, a contrast of 3 points.", "Between 0.5 and 5 eV, a small sphere of it in water absorbs with its most prominent peak at 0.59 eV, where its cross-section for each volume is 13 μm² per μm³ and ε is −3.2 + 2.4i for the polarisation that absorbs most. By 5 eV that cross-section has risen further, to 16. The sphere's plasmon needs ε₁ near −3.5 and a small ε₂.", "From 0.56 eV to 1.07 eV, ε₁ is negative for one polarisation and positive for another. But to count as hyperbolic it has to be larger in size than ε₂ in both, and no such range is 0.05 eV wide. Within that stretch it comes nearest at 0.64 eV, where ε is 2.1 + 3.7i along a, −2.1 + 2.3i along b and 0.37 + 7.1i along c.", "The remaining notes are on the crystal's structure and ground state.", "The ground state's Fermi level lies about 0.6 eV below a gap of about 1.3 eV, with 1 hole between them for every 12 atoms.", "The crystal comes out as a metal with its U, which suits insulators: a U favours moments, and an order of charges or orbitals that would open a gap can be missed."]}, "run_times": {"this_property": ["r²SCAN+U single point with independent-particle optics (12 atoms, 768 k-points, 384-point k-mesh for the optics, 114 bands, k·p interpolation between the k-points, spin-polarised): 63 s on 16 vCPUs (AMD EPYC)."]}}